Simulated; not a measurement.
{"formula": "MgTe2", "space_group": "Pa-3", "property": "shifts of the vibrations at Γ with pressure", "method": {"name": "harmonic modes at Γ, from force constants by displacements in r²SCAN+rVV10, in cells with 2% less and more volume, with the shape and atoms relaxed", "program": "The DFT code, with our own scripts for the modes and their slopes", "known_error": "In our tests on 14 insulators without moments, half of 62 measured slopes, all under 10 cm⁻¹ per GPa, were met within 0.4, and nine in ten within 1.1."}, "notes": ["A Grüneisen parameter is −d ln ν/d ln V, and a slope is that times the frequency over the bulk modulus, both at zero pressure and 0 K.", "In our tests, two codes' Grüneisen parameters differed by up to 0.15 for lines above 170 cm⁻¹, and mostly by up to 0.4 for those from 90 to 150, and none under 90 was compared. For a line near 90 cm⁻¹ that pressure softens fast, they were −5.9 and −4.4.", "Polar modes are taken at their transverse frequencies.", "The values leave out spin–orbit coupling.", "The remaining notes are on the crystal's structure and ground state.", "The gap in r²SCAN+rVV10 is typically 20 to 30% too narrow, by our tests."], "values": {"highest_mode_slope_cm-1_per_GPa": 9.5, "highest_mode_gruneisen_parameter": 1.85, "least_gruneisen_parameter_of_modes_from_50_cm-1": 0.3, "modes": [{"frequency_cm-1": 61, "symmetry": "Eu", "allowed_in": "neither Raman nor infrared", "gruneisen_parameter": 0.3, "slope_cm-1_per_GPa": 0.5, "kinetic_energy_and_motion": "Te 89%"}, {"frequency_cm-1": 63, "symmetry": "Tu", "allowed_in": "infrared", "gruneisen_parameter": 0.3, "slope_cm-1_per_GPa": 0.4, "kinetic_energy_and_motion": "Te 89%"}, {"frequency_cm-1": 67, "symmetry": "Au", "allowed_in": "neither Raman nor infrared", "gruneisen_parameter": 0.9, "slope_cm-1_per_GPa": 1.4, "kinetic_energy_and_motion": "Te 98%"}, {"frequency_cm-1": 81, "symmetry": "Tu", "allowed_in": "infrared", "gruneisen_parameter": 0.3, "slope_cm-1_per_GPa": 0.6, "kinetic_energy_and_motion": "Te 91%"}, {"frequency_cm-1": 94, "symmetry": "Tg", "allowed_in": "Raman", "gruneisen_parameter": 1.4, "slope_cm-1_per_GPa": 3.1, "kinetic_energy_and_motion": "Te 100%"}, {"frequency_cm-1": 108, "symmetry": "Tg", "allowed_in": "Raman", "gruneisen_parameter": 1.2, "slope_cm-1_per_GPa": 3.1, "kinetic_energy_and_motion": "Te 100%"}, {"frequency_cm-1": 108, "symmetry": "Eg", "allowed_in": "Raman", "gruneisen_parameter": 1.2, "slope_cm-1_per_GPa": 2.9, "kinetic_energy_and_motion": "Te 100%"}, {"frequency_cm-1": 184, "symmetry": "Ag", "allowed_in": "Raman", "gruneisen_parameter": 0.45, "slope_cm-1_per_GPa": 1.9, "kinetic_energy_and_motion": "Te 100%; stretches Te–Te"}, {"frequency_cm-1": 186, "symmetry": "Tg", "allowed_in": "Raman", "gruneisen_parameter": 0.53, "slope_cm-1_per_GPa": 2.3, "kinetic_energy_and_motion": "Te 100%; stretches Te–Te"}, {"frequency_cm-1": 187, "symmetry": "Tu", "allowed_in": "infrared", "gruneisen_parameter": 2.53, "slope_cm-1_per_GPa": 10.9, "kinetic_energy_and_motion": "Mg 86%; stretches Mg–Te"}, {"frequency_cm-1": 198, "symmetry": "Au", "allowed_in": "neither Raman nor infrared", "gruneisen_parameter": 1.7, "slope_cm-1_per_GPa": 7.7, "kinetic_energy_and_motion": "Mg 98%; stretches Mg–Te"}, {"frequency_cm-1": 207, "symmetry": "Eu", "allowed_in": "neither Raman nor infrared", "gruneisen_parameter": 2.53, "slope_cm-1_per_GPa": 12.0, "kinetic_energy_and_motion": "Mg 89%; stretches Mg–Te"}, {"frequency_cm-1": 210, "symmetry": "Tu", "allowed_in": "infrared", "gruneisen_parameter": 2.36, "slope_cm-1_per_GPa": 11.4, "kinetic_energy_and_motion": "Mg 90%; stretches Mg–Te"}, {"frequency_cm-1": 223, "symmetry": "Tu", "allowed_in": "infrared", "gruneisen_parameter": 1.85, "slope_cm-1_per_GPa": 9.5, "kinetic_energy_and_motion": "Mg 96%; stretches Mg–Te"}], "bulk_modulus_GPa": 44}, "structure": {"cell": {"a": 7.044}, "sites": [["Mg", "4a", 0, 0, 0], ["Te", "8c", 0.3868, 0.3868, 0.3868]], "relaxed_in": "r²SCAN+rVV10", "starting_structure": "a measured one from the Crystallography Open Database"}, "ground_state": {"method": "r²SCAN+rVV10", "program": "dft", "energy_above_hull_meV_per_atom": 0, "magnetic_order": "none"}, "notes_on_the_results": {"notes": ["A separate calculation of its harmonic spectrum, by frozen waves, found no imaginary mode at its own wavevectors."]}, "run_times": {"this_property": ["r²SCAN+rVV10 relaxation in a fixed cell, 3 runs (12 atoms, 108 k-points): from 5 s (1 step) to 9 s (4 steps) on 16 vCPUs (AMD EPYC), summing to 21 s.", "r²SCAN+rVV10 finite-difference Γ-point phonons with their ground state (12 atoms, 5×5×5 k-mesh): 48 s on 16 vCPUs (AMD EPYC).", "r²SCAN+rVV10 finite-difference Γ-point phonons with their ground state, 2 runs (12 atoms, 5×5×5 k-mesh): 26 to 30 s each on 16 vCPUs (AMD EPYC).", "Together these used 33 vCPU-minutes."]}}